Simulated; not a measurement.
{"material": "amorphous SiO₂/largely crystalline HfO₂ with an oxide layer of 75% Li and 25% Ba", "family": "dipole layers between amorphous silica and largely crystalline hafnia", "design": {"dopant": "Li", "codopant": "Ba", "share": 25}, "added_cations_1e14_per_cm2": {"Ba": 1.81, "Li": 5.44}, "method": "Learned potentials made this structure. NEP89 quenched the two films, and PET-MAD relaxed them, and then, with every mass set to 25 u, melted the middle of the stack at 5000 K, held it at 3200 K for 4.5 ps, cooled it to 1400 K in 9 ps and then to 100 K, and relaxed it. r²SCAN at 500 eV (PAW, Γ point, dipole correction) then relaxed it for up to 12 steps, towards 0.12 eV/Å. Atoms tagged 0 stayed where the potentials put them, and those tagged 2 moved as one body. The undoped stacks' and crystalline oxides' values were calculated beforehand in the DFT code, with the same PAW files. A threshold shift is the vacuum step of a blank, which is the same stack with a layer of HfO₂, less this stack's.", "check_against_measurements": "This method missed its check: for six elements, differences between mean shifts were 0.32 V off, where 0.25 was allowed and predicting no change gives 0.44. That supports a large change's direction, and not its size. The other quantities are unchecked. No measured shift was compared for Ba. No measured shift was compared for Li.", "limits": "There is no silicon channel, gate metal or fixed charge, and the layer was put at the interface by hand. The potentials have no explicit long-range electrostatics. PET-MAD's energies favour large dipoles more than r²SCAN's do, so it probably exaggerates differences between layers. The slab's free faces can set its gap. The melt's height is fixed by an assumed volume for each oxide, which the added thickness mostly repeats.", "note": "This is one small glass. Its step scatters from glass to glass by 0.6 to 1.2 V, depending on the layer, so only the mean of many is a prediction. A state's shares are as the DFT code divides it among the atoms, and another division would give other shares.", "zero_of_the_shifts": "The blank only adds HfO₂ to HfO₂, which should shift nothing, yet its vacuum step lies 0.26 ± 0.05 V from that of the stack with no layer, for an unknown cause. So the zero of these shifts is unsure by about that much, and those from the blank were mostly more negative than the measured ones.", "threshold_shift_of_all_cells_V": {"mean": -1.077, "standard_error": 0.077, "cells": 126, "mean_from_the_stack_with_no_layer": -0.805}, "r2SCAN": {"vacuum_step_hafnia_less_silica_eV": -0.177, "slab_gap_eV": 4.091, "highest_filled_state_shares": {"O": 0.93, "Si": 0.0, "Hf": 0.05, "Ba": 0.01, "Li": 0.0}, "lowest_empty_state_shares": {"O": 0.67, "Si": 0.18, "Hf": 0.06, "Ba": 0.02, "Li": 0.08}, "threshold_shift_V": -0.774, "largest_force_left_eV_per_angstrom": 0.436, "dopants": {"Ba": {"effective_coordination_number": 5.16, "oxygen_bond_angstrom": 2.757, "share_of_its_oxygens_on_Si": 0.64, "share_of_its_oxygens_on_Hf": 0.45}, "Li": {"effective_coordination_number": 2.97, "oxygen_bond_angstrom": 1.964, "share_of_its_oxygens_on_Si": 0.87, "share_of_its_oxygens_on_Hf": 0.13}}, "Si_O_Si_bridges": 43, "oxygens_on_one_Si": 10, "O_O_bonds": 0}, "structure_from_the_learned_potentials": {"cell_angstrom": [10.5, 10.5, 28.0], "elements": "O O O O Si O O Si O O O Si O O Si O O Si O O O O O O O O O O Si O Si O Si O O Si O Si O O O O Si O Si O O Si O O Si Si Si O O Si O O O O O Si Si O Si Si O Si Si Si O O O O O O O O O O Hf Hf Hf Hf Hf O Hf O O Hf Hf O O O O O O O O Hf O O O Hf Hf O Hf O O Hf Hf O Hf O O Hf O O O O O O Hf O O Hf Hf Hf O O Hf Hf Hf O Hf O O O O O O O O O O Ba O Li Li Li Li O O O Ba Li Li", "tags": "0100001010110000100011001011011001110111011010101010100011111110001101102121212122212111221212222211221212211112222121111221121121112222111112211111111111111", "positions_angstrom": [[1.927, 1.31, 7.655], [7.895, 6.033, 12.19], [3.949, 4.829, 5.884], [0.362, 1.265, 5.534], [1.901, 1.433, 6.022], [4.692, 8.739, 5.4], [6.393, 4.836, 10.357], [2.369, 4.428, 6.014], [0.702, 1.181, 12.043], [0.579, 6.617, 7.458], [0.616, 6.499, 12.065], [4.639, 3.621, 15.236], [9.398, 4.539, 7.235], [5.057, 4.369, 8.085], [8.849, 8.543, 6.08], [2.846, 0.21, 5.508], [0.652, 9.103, 11.949], [0.757, 1.27, 8.772], [10.086, 7.746, 5.358], [2.122, 8.178, 5.879], [8.126, 8.786, 12.737], [8.831, 3.937, 10.735], [7.41, 8.107, 5.447], [7.438, 3.297, 8.46], [5.547, 2.431, 9.908], [5.612, 6.641, 6.694], [4.847, 7.924, 9.55], [2.446, 7.777, 10.541], [5.364, 5.053, 6.654], [0.596, 3.728, 12.056], [3.619, 2.501, 12.797], [6.166, 9.104, 7.518], [8.04, 3.655, 6.983], [2.227, 2.259, 13.648], [0.34, 5.07, 9.586], [8.842, 7.788, 9.234], [9.86, 1.13, 7.967], [0.219, 10.449, 11.209], [4.065, 1.187, 11.879], [0.525, 2.582, 9.682], [2.357, 2.89, 5.46], [7.77, 8.763, 10.011], [7.907, 5.345, 10.784], [6.804, 4.389, 6.173], [0.694, 2.402, 13.069], [1.598, 4.3, 7.47], [4.471, 9.116, 11.83], [5.981, 8.136, 6.21], [9.102, 0.18, 11.043], [1.528, 5.65, 5.259], [5.003, 0.03, 11.28], [9.491, 1.085, 6.38], [6.046, 3.732, 9.208], [8.904, 10.156, 5.928], [3.611, 9.394, 7.706], [0.962, 7.053, 5.94], [3.472, 3.794, 11.912], [10.316, 7.934, 9.883], [8.337, 6.263, 9.477], [0.992, 0.037, 9.763], [4.41, 6.571, 11.938], [7.912, 9.596, 11.416], [4.018, 7.753, 10.978], [8.875, 8.168, 7.654], [4.966, 9.235, 8.597], [0.256, 5.11, 7.973], [4.796, 2.587, 13.957], [10.449, 3.829, 10.566], [3.306, 9.262, 6.106], [0.918, 7.707, 11.104], [4.876, 0.007, 9.621], [8.444, 2.309, 6.16], [2.666, 6.703, 22.679], [2.786, 2.858, 18.502], [2.662, 1.453, 22.682], [6.131, 8.083, 18.687], [6.163, 9.143, 22.737], [9.674, 2.873, 18.896], [4.411, 1.493, 20.727], [2.657, 8.132, 18.94], [9.664, 5.332, 21.207], [4.414, 2.746, 22.312], [0.915, 7.995, 22.309], [9.643, 4.337, 17.488], [7.912, 7.996, 22.309], [2.612, 0.361, 19.083], [0.904, 7.004, 18.626], [9.702, 0.351, 19.069], [7.913, 1.496, 20.727], [0.914, 2.745, 22.31], [0.952, 1.763, 18.584], [2.664, 9.143, 22.741], [0.902, 8.451, 17.083], [0.915, 4.217, 20.921], [0.91, 1.494, 20.725], [2.664, 3.894, 22.739], [9.662, 6.7, 22.679], [7.911, 6.745, 20.724], [4.265, 8.294, 16.978], [2.664, 9.541, 17.514], [6.162, 6.702, 22.679], [9.664, 3.891, 22.732], [5.893, 4.651, 15.232], [2.666, 0.082, 21.212], [9.67, 9.552, 17.516], [6.163, 1.453, 22.682], [6.164, 5.332, 21.208], [6.197, 2.913, 18.806], [9.677, 5.593, 19.08], [7.898, 7.036, 18.597], [4.525, 1.716, 18.531], [7.913, 9.468, 20.921], [6.164, 0.082, 21.212], [9.664, 9.14, 22.733], [6.164, 3.894, 22.736], [7.914, 1.738, 18.579], [4.412, 6.743, 20.722], [3.142, 4.213, 15.345], [6.252, 5.615, 19.064], [0.798, 3.155, 16.984], [4.95, 2.822, 16.651], [4.413, 4.216, 20.922], [4.413, 7.994, 22.309], [7.994, 5.652, 17.093], [0.93, 0.452, 17.022], [7.914, 2.746, 22.31], [6.095, 9.54, 17.134], [6.309, 4.409, 17.347], [4.414, 9.466, 20.923], [2.543, 5.613, 19.046], [2.494, 4.468, 17.252], [4.41, 6.958, 18.599], [9.665, 0.081, 21.21], [0.918, 9.468, 20.923], [2.664, 5.331, 21.209], [7.913, 4.218, 20.92], [6.206, 0.367, 18.969], [8.002, 3.134, 16.971], [4.317, 0.292, 17.14], [8.063, 0.438, 17.025], [4.402, 5.407, 17.337], [9.664, 1.449, 22.682], [0.913, 6.742, 20.725], [9.674, 8.135, 18.961], [6.254, 9.64, 15.218], [7.488, 1.284, 14.614], [0.819, 5.656, 17.07], [3.941, 1.754, 9.481], [0.84, 1.858, 15.618], [2.078, 5.192, 12.27], [9.332, 7.123, 12.659], [10.124, 2.275, 14.223], [8.033, 8.421, 17.057], [6.622, 0.191, 11.544], [6.18, 7.299, 13.943], [7.349, 1.686, 10.194], [4.851, 4.894, 11.528]]}, "structure_after_r2SCAN": {"cell_angstrom": [10.5, 10.5, 28.0], "elements": "O O O O Si O O Si O O O Si O O Si O O Si O O O O O O O O O O Si O Si O Si O O Si O Si O O O O Si O Si O O Si O O Si Si Si O O Si O O O O O Si Si O Si Si O Si Si Si O O O O O O O O O O Hf Hf Hf Hf Hf O Hf O O Hf Hf O O O O O O O O Hf O O O Hf Hf O Hf O O Hf Hf O Hf O O Hf O O O O O O Hf O O Hf Hf Hf O O Hf Hf Hf O Hf O O O O O O O O O O Ba O Li Li Li Li O O O Ba Li Li", "tags": "0100001010110000100011001011011001110111011010101010100011111110001101102121212122212111221212222211221212211112222121111221121121112222111112211111111111111", "positions_angstrom": [[1.927, 1.31, 7.655], [7.88, 6.059, 12.231], [3.949, 4.829, 5.884], [0.362, 1.265, 5.534], [1.901, 1.433, 6.022], [4.692, 8.739, 5.4], [6.441, 4.891, 10.329], [2.369, 4.428, 6.014], [1.129, 1.207, 12.049], [0.579, 6.617, 7.458], [0.705, 6.542, 12.019], [5.028, 4.121, 15.004], [9.398, 4.539, 7.235], [5.057, 4.369, 8.085], [8.849, 8.543, 6.08], [2.846, 0.21, 5.508], [0.702, 9.149, 11.988], [0.757, 1.27, 8.772], [10.086, 7.746, 5.358], [2.122, 8.178, 5.879], [8.256, 8.763, 12.663], [8.888, 4.017, 10.777], [7.41, 8.107, 5.447], [7.438, 3.297, 8.46], [5.596, 2.463, 9.943], [5.612, 6.641, 6.694], [4.876, 7.91, 9.546], [2.487, 7.946, 10.522], [5.364, 5.053, 6.654], [0.759, 3.77, 11.981], [3.863, 2.634, 12.764], [6.166, 9.104, 7.518], [8.04, 3.655, 6.983], [2.5, 2.495, 13.669], [0.37, 5.098, 9.574], [8.921, 7.876, 9.246], [9.86, 1.13, 7.967], [0.377, 10.542, 11.291], [4.265, 1.222, 11.988], [0.508, 2.588, 9.68], [2.357, 2.89, 5.46], [7.969, 8.992, 9.976], [7.939, 5.411, 10.811], [6.804, 4.389, 6.173], [0.984, 2.491, 13.0], [1.598, 4.3, 7.47], [4.613, 9.132, 11.826], [5.981, 8.136, 6.21], [9.268, 0.359, 11.273], [1.528, 5.65, 5.259], [5.136, 0.064, 11.259], [9.491, 1.085, 6.38], [6.063, 3.762, 9.215], [8.904, 10.156, 5.928], [3.611, 9.394, 7.706], [0.962, 7.053, 5.94], [3.6, 3.708, 11.635], [10.41, 7.984, 9.849], [8.369, 6.379, 9.546], [0.997, 0.055, 9.778], [4.266, 6.567, 11.924], [8.075, 9.718, 11.445], [4.04, 7.803, 10.97], [8.875, 8.168, 7.654], [4.966, 9.235, 8.597], [0.256, 5.11, 7.973], [5.106, 3.03, 13.748], [10.492, 3.867, 10.556], [3.306, 9.262, 6.106], [0.97, 7.787, 11.096], [4.973, -0.004, 9.628], [8.444, 2.309, 6.16], [3.135, 7.328, 22.425], [3.235, 3.465, 18.258], [3.131, 2.079, 22.428], [6.593, 8.678, 18.418], [6.632, 9.768, 22.483], [10.13, 3.487, 18.653], [4.88, 2.118, 20.473], [3.128, 8.737, 18.7], [10.133, 5.957, 20.953], [4.883, 3.372, 22.058], [1.384, 8.62, 22.055], [10.095, 4.919, 17.245], [8.382, 8.621, 22.055], [3.091, 0.976, 18.831], [1.368, 7.604, 18.369], [10.157, 0.965, 18.8], [8.382, 2.121, 20.473], [1.383, 3.37, 22.056], [1.411, 2.358, 18.342], [3.133, 9.769, 22.487], [1.369, 9.026, 16.837], [1.384, 4.842, 20.667], [1.379, 2.12, 20.471], [3.133, 4.52, 22.485], [10.131, 7.325, 22.425], [8.38, 7.371, 20.47], [4.706, 8.835, 16.698], [3.137, 10.116, 17.267], [6.631, 7.327, 22.425], [10.133, 4.516, 22.478], [6.322, 5.09, 14.942], [3.135, 0.707, 20.958], [10.138, 10.135, 17.26], [6.632, 2.078, 22.428], [6.632, 5.957, 20.954], [6.64, 3.514, 18.555], [10.131, 6.208, 18.816], [8.363, 7.623, 18.335], [4.964, 2.284, 18.305], [8.382, 10.094, 20.667], [6.633, 0.707, 20.958], [10.133, 9.765, 22.479], [6.633, 4.519, 22.482], [8.365, 2.331, 18.339], [4.88, 7.368, 20.468], [3.552, 4.757, 15.057], [6.7, 6.214, 18.795], [1.246, 3.731, 16.723], [5.344, 3.367, 16.427], [4.882, 4.842, 20.668], [4.882, 8.619, 22.055], [8.427, 6.219, 16.834], [1.411, 1.019, 16.809], [8.383, 3.372, 22.056], [6.601, 10.14, 16.898], [6.752, 4.971, 17.103], [4.883, 10.092, 20.669], [3.024, 6.218, 18.771], [2.942, 5.05, 17.004], [4.87, 7.545, 18.328], [10.134, 0.707, 20.956], [1.386, 10.093, 20.669], [3.133, 5.957, 20.955], [8.382, 4.843, 20.666], [6.666, 0.978, 18.744], [8.45, 3.7, 16.716], [4.796, 0.854, 16.917], [8.456, 1.0, 16.802], [4.866, 5.994, 17.034], [10.133, 2.075, 22.428], [1.382, 7.368, 20.471], [10.139, 8.746, 18.708], [6.659, 10.209, 14.984], [7.84, 1.947, 14.441], [1.277, 6.235, 16.825], [3.796, 2.441, 10.226], [1.296, 2.345, 15.462], [2.347, 5.44, 12.183], [9.381, 7.097, 12.701], [10.421, 2.383, 14.153], [8.515, 8.986, 16.793], [6.75, 0.249, 11.519], [6.237, 7.72, 13.948], [7.295, 1.625, 9.975], [4.998, 4.97, 11.592]]}, "run_times": ["melt and quench of 2 cells with the learned potential PET-MAD, 64 runs (157 atoms): 1,957 to 4,808 s each on 4 vCPUs (AMD EPYC, Intel Xeon).", "r²SCAN relaxation, 126 runs (157 atoms): 85 to 944 s each on 16 vCPUs (AMD EPYC, Intel Xeon).", "HSE06 single point, 4 runs (157 atoms): 383 to 562 s each on 16 vCPUs (AMD EPYC)."]}